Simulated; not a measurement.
{"formula": "CmPoCl", "space_group": "Pnma", "property": "relaxed structure and formation energy", "method": {"name": "r²SCAN+rVV10", "program": "dft", "known_error": "On compounds of Pa to Cm in our tests, with or without rVV10, it missed over 50 measured formation enthalpies by 0.07 to 0.08 eV per atom and 147 volumes by 2.2% on average."}, "notes": ["DFT took every step of the relaxation. No distortion of lower symmetry was looked for, except any that an order of spins or orbitals brings, so the crystal may be unstable against one.", "The values with spin–orbit coupling rest on a further run, with no atom moved and the spins started along c. All the others leave it out. With Pa to Cm we haven't tested the coupling's effect on the formation energy against measurement, and it can differ much between functionals and between programs.", "The hull is built from a list of measured and predicted phases of these elements, in the same method. Most of those were relaxed by a learned potential and then loosely by DFT, which in a few left the potential's cell as it was.", "In our tests the cohesive energies of Th to Cm missed by up to 1 eV per atom.", "Without spin–orbit coupling, which lowers free atoms of Tl, Pb, Bi and Po, the cohesive energy is too high.", "The density takes Po's mass number as 209.", "The density takes Cm's mass number as 247.", "Nearly all the compounds of Cm and Po from which the hull is built are copies of like elements' compounds, so a missing competing phase is likelier than usual.", "Its gap is called direct or indirect in the zone of the magnetic cell, which is twice as large as the crystal's primitive cell and folds its bands.", "Its band edges weren't searched for again with spin–orbit coupling, so its gap with that may be too wide. Its two gaps alone don't show whether spin–orbit coupling has inverted the bands.", "Without spin–orbit coupling, the gap in r²SCAN+rVV10 of a compound of Pb, Bi or Po can be far wider than the real one, as it is in PbTe and Bi₂Te₃.", "With spin–orbit coupling a gap in r²SCAN+rVV10 is usually too narrow, unless the bands are inverted, so it needn't be nearer the real one than the gap without.", "r²SCAN+rVV10 can choose the wrong magnetic order, or give one to a crystal that really has none."], "structure": {"cell": {"a": 7.89, "b": 4.437, "c": 9.438}, "sites": [["Cm", "4c", 0.2298, 0.25, 0.1302], ["Po", "4c", 0.4631, 0.25, 0.8343], ["Cl", "4c", 0.3651, 0.25, 0.442]], "relaxed_in": "r²SCAN+rVV10", "before_relaxation": {"source": "a guess, made by putting other elements into another crystal's structure, with its cell estimated from like compounds, by learned potentials and a fit to DFT's volumes", "space_group": "Pnma", "cell": {"a": 7.87, "b": 4.464, "c": 9.309}, "sites": [["Cm", "4c", 0.236, 0.25, 0.1359], ["Po", "4c", 0.4611, 0.25, 0.8368], ["Cl", "4c", 0.3662, 0.25, 0.4418]]}}, "values": {"formation_energy_eV_per_atom": -1.851, "energy_above_hull_meV_per_atom": 16, "cohesive_energy_eV_per_atom": 4.48, "band_gap_eV": 1.14, "gap_is_direct": true, "least_direct_gap_eV": 1.14, "density_g_per_cm3": 9.88, "volume_Å3_per_atom": 27.53, "magnetic_order": "antiferromagnetic", "kind_of_order_is_decided_in_this_method": true, "net_moment_μB_per_formula_unit": 0.0, "formation_energy_with_spin_orbit_eV_per_atom": -1.758, "band_gap_with_spin_orbit_eV": 0.56, "dimensions_of_bonding": 3, "is_polar": false, "nearest_neighbours_Å": {"Cm–Cl": 2.94, "Cm–Po": 3.3}, "neighbours": {"Cm": "4 Cl (2 at 2.94, 1 at 2.96 and 1 at 3.13 Å) and 5 Po (2 at 3.30, 2 at 3.31 and 1 at 3.34 Å)", "Po": "5 Cm (2 at 3.30, 2 at 3.31 and 1 at 3.34 Å)", "Cl": "4 Cm (2 at 2.94, 1 at 2.96 and 1 at 3.13 Å) [ClCm₄ tetrahedron, angles 97 to 119°]"}, "shortest_distances_of_other_pairs_Å": {"Po–Po": 3.88}, "lowest_mixture_of_other_formulas": [{"formula": "Cm2Po3", "space_group": "Pnma", "share_of_atoms": 0.556, "formation_energy_eV_per_atom": -1.22, "structure_is_by_analogy": true}, {"formula": "CmCl3", "space_group": "P6_3/m", "share_of_atoms": 0.444, "formation_energy_eV_per_atom": -2.631}], "energy_above_that_mixture_meV_per_atom": -4}, "notes_on_the_results": {"notes": ["Through its 4 Cl, Cm shares edges with 2 Cm, and corners with 8 Cm (Cm–Cl–Cm 97 to 119°). That count leaves out Po.", "The formation energy is relative to antiferromagnetic distorted double hcp Cm, simple cubic Po and Cl₂ molecules.", "The crystal lies 16 meV per atom above another structure of this formula, one built by analogy in space group P4/nmm. That structure has a formation energy of −1.867 eV per atom and 27.5 Å³ per atom, and is listed with 6 atoms in its primitive cell. On its own mesh of k-points, that structure's gap is 0.4 eV in r²SCAN+rVV10 (a full calculation may find another magnetic order, and a gap that differs by about 1 eV).", "The relaxed crystal is itself among the listed phases, one built by analogy with a form of LaTeCl.", "Polonium and curium have no stable isotopes, so this crystal is radioactive."]}, "run_times": {"relaxation_and_ground_state": ["r²SCAN+rVV10 single point, 7 runs (12 atoms, spin-polarised): from 97 s (72 k-points, light settings) to 2.6 min (45 k-points) on 4 vCPUs (Intel Xeon), summing to 14 min.", "r²SCAN+rVV10 single point, 12 runs (spin-polarised): from 21 s (12 atoms, 60 k-points, light settings) to 3.2 min (24 atoms, 72 k-points) on 16 vCPUs, summing to 13 min.", "r²SCAN+rVV10 relaxation (12 atoms, 60 k-points, spin-polarised, 10 steps): 2.0 min on 16 vCPUs (AMD EPYC).", "r²SCAN+rVV10 single point with band energies, 3 runs (24 atoms, spin-polarised): from 1.8 min (3×3×3 k-mesh, bands at 12 k-points) to 4.3 min (72 k-points, bands at 56 k-points) on 16 vCPUs (Intel Xeon), summing to 8.7 min.", "r²SCAN+rVV10+SOC single point with band energies (24 atoms, 3×3×3 k-mesh, bands at 12 k-points): 26 min on 16 vCPUs (Intel Xeon).", "Together these used 14 vCPU-hours."]}}